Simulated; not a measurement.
{"formula": "Cs2TeAt6", "space_group": "Fm-3m", "property": "spin–orbit splittings at the band edges", "method": {"name": "r²SCAN with spin–orbit coupling", "program": "dft", "known_error": "In our tests on 11 semiconductors with no atom heavier than tellurium, r²SCAN's split-off energies were typically 5% under the measured ones (in Carrier and Wei, arXiv:cond-mat/0403409), while its gaps are usually too narrow, and its spin splittings have had only one test against measurement (Sakano et al., arXiv:1205.3005)."}, "notes": ["The bands, and so the gap, were made self-consistent with spin–orbit coupling, with no atom moved.", "The crystal has an inversion, which with time reversal keeps every level twofold, so no band's spins are split.", "The remaining notes are on the crystal's structure and ground state.", "Nearly all the compounds of At from which the hull is built are copies of like elements' compounds, so a missing competing phase is likelier than usual.", "Spin–orbit coupling, left out unless a result names it, is strong in At. In our r²SCAN tests it raised four astatides' formation energies by 0.2 eV per At atom, lowered KAtF₄'s by as much, and narrowed the astatides' gaps by up to 0.9 eV.", "The ground state's two gaps alone don't show whether spin–orbit coupling has inverted the bands.", "Without spin–orbit coupling, a narrow gap in r²SCAN+rVV10 of a compound of Sb, Te, Hg or Tl can be too wide as well as too narrow.", "With spin–orbit coupling a gap in r²SCAN+rVV10 is usually too narrow, unless the bands are inverted, so it needn't be nearer the real one than the gap without."], "caution": "Some of these results are doubtful; see the notes after them.", "values": {"r²SCAN_gap_without_the_coupling_eV": 0.78, "r²SCAN_gap_with_the_coupling_eV": 0.3, "valence_top_at": "Γ", "conduction_bottom_at": "L", "valence_spin_splitting_meV": 0, "valence_spin_splitting_coefficient_α_eV_Å": 0, "conduction_spin_splitting_meV": 0, "conduction_spin_splitting_coefficient_α_eV_Å": 0}, "structure": {"cell": {"a": 11.951}, "sites": [["Cs", "8c", 0.25, 0.25, 0.25], ["Te", "4a", 0, 0, 0], ["At", "24e", 0.255, 0, 0]], "relaxed_in": "r²SCAN+rVV10", "starting_structure": "a guess, made by putting other elements into another crystal's structure, with its cell estimated from like compounds, by learned potentials and a fit to DFT's volumes"}, "ground_state": {"method": "r²SCAN+rVV10", "program": "dft", "energy_above_hull_meV_per_atom": 0, "magnetic_order": "none"}, "notes_on_the_results": {"notes": ["In so narrow a gap the coupling may have inverted the bands, which this calculation doesn't check.", "Without the coupling, the valence edge at Γ is a threefold level. With it, the second pair of levels there lies under 1 meV lower than the first, and the third 774 meV lower. The closest fit to one threefold level has a split-off energy of 774 meV. That doesn't count as a value, since without the coupling another level lies 771 meV lower, and the coupling here may be strong enough to mingle the two.", "Without the coupling, the conduction edge isn't a threefold level that lies clear of the other bands, so it gets no split-off energy."]}, "run_times": {"this_property": ["r²SCAN single point, 2 runs (9 atoms): 6 s (3×3×3 k-mesh) and 12 s (5×5×5 k-mesh) on 4 vCPUs (Intel Xeon).", "r²SCAN single point with band energies, 3 runs (9 atoms, 4×4×4 k-mesh): from 20 s (bands at 7 k-points) to 34 s (bands at 33 k-points) on 4 vCPUs (Intel Xeon), summing to 75 s.", "r²SCAN+SOC single point with band energies (9 atoms, 4×4×4 k-mesh, with a search for the band edges over many further k-points): 4.1 min on 16 vCPUs (Intel Xeon).", "Together these used 72 vCPU-minutes."]}}